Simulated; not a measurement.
{"formula": "Hf4Rh7Ge6", "space_group": "Im-3m", "property": "optical response and colour of a metal", "method": {"name": "r²SCAN", "program": "dft", "known_error": "In our tests on 21 metals, its reflectance near 633 nm missed the measured one by 4 percentage points in the median, but by 19 to 28 in copper, TiN and AuAl₂, and in an earlier test by 38 in VN."}, "notes": ["The spectrum is that of independent particles, without local fields or spin–orbit coupling. The free electrons' damping isn't calculated, but taken as 0.1 eV. The transitions between bands are smeared by 0.1 eV, and their lifetimes, which would smooth peaks and dips, are left out.", "A reflectance is a flat surface's at normal incidence, and the colour is that of its mirror reflection in daylight. They and ε are means over polarisations. The film is free-standing and has that mean ε, and the sunlight is AM1.5G. The sphere is far smaller than the wavelength, and a value for a range is a mean over photon energy.", "The lowest plasmon is taken as the first energy at which ε₁ rises through zero with an ε₂ under 2, or under 5 if that zero is sharp. The strongest peak of energy loss can lie far higher. Over 8 eV ε₁ often grazes zero, so the plasmon can be many eV wide, and another zero could have counted. Its energy hasn't been tested against measurement."], "structure": {"cell": {"a": 8.117}, "sites": [["Hf", "8c", 0.25, 0.25, 0.25], ["Rh", "2a", 0, 0, 0], ["Rh", "12d", 0.25, 0, 0.5], ["Ge", "12e", 0.3142, 0, 0]], "relaxed_in": "r²SCAN", "starting_structure": "a calculated one from the Alexandria database"}, "values": {"unscreened_plasma_energy_of_free_electrons_eV": 2.11, "lowest_plasmon_eV": 20.52, "interband_onset_eV": null, "reflectance_percent": {"450 nm": 52, "550 nm": 52, "633 nm": 58, "650 nm": 59}, "permittivity_at_633_nm": {"ε1": 8.0, "ε2": 32}, "interband_ε2": {"0.5 eV": 4.7, "0.75 eV": 18, "1 eV": 28, "1.25 eV": 21, "1.5 eV": 18, "2 eV": 29, "3 eV": 18, "5 eV": 11}, "colour_CIELAB": {"L*": 78, "a*": 2, "b*": 0, "C*": 2}, "sunlight_absorbed_by_an_opaque_piece_percent": 47, "daylight_through_a_10_nm_film_percent": 17, "absorption_of_a_small_sphere_in_water_um2_per_um3": {"400 to 700 nm": 9.9, "700 to 1350 nm": 2.7}, "mean_interband_ε2_from_800_to_2500_nm": 19}, "ground_state": {"method": "r²SCAN", "program": "dft", "energy_above_hull_meV_per_atom": 0, "magnetic_order": "none"}, "notes_on_the_results": {"notes": ["The mean ε₁ first rises through zero at 0.35 eV, but with an ε₂ of 13 that is too damped to count as a plasmon. The lowest zero that is sharp, or has little loss, is the plasmon at 20.52 eV.", "Up to 8 eV, the mean ε₂ of the transitions between bands has local peaks of 29 at 1.0 eV and 37 at 1.9 eV. It is already over 1 at 0.3 eV, the lowest energy that is looked at, so no onset is given. A clear window, in which it stays under 1 just above the plasmon, is looked for only where the plasmon lies under 5 eV.", "The absorption of a small sphere of it in water has no strong, clear peak between 0.5 and 5 eV, but rises to 48 μm² per μm³ by 5 eV. The sphere's plasmon needs ε₁ near −3.5 and a small ε₂."]}, "run_times": {"this_property": ["r²SCAN single point with independent-particle optics (17 atoms, 6×6×6 k-mesh, 292 bands, k·p interpolation between the k-points): 1.7 min on 4 vCPUs (Intel Xeon)."]}}